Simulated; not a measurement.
{"formula": "Ca4PdGe3", "space_group": "Pmm2", "property": "electric field gradients and quadrupole couplings", "method": {"name": "r²SCAN", "program": "our DFT code", "known_error": "In our tests on 74 crystals, 83 quadrupole couplings of various elements lay typically 10% from the measured ones, and within 25% four times in five, though small ones can be far off."}, "notes": ["The gradients are for atoms at rest. Vzz is the tensor's principal value of largest size. A coupling is the size of eQVzz/h, for the isotope's tabulated quadrupole moment Q (Stone, IAEA, INDC(NDS)-0833, 2021). A site's number counts its element's sites in the structure's order.", "The gradient at Pd is what is left of large parts that cancel. In our repeats of gradients over 0.3 × 10²¹ V/m² that passed our other checks, our DFT code's and VASP's sizes differed by over a quarter at 3 of 36 sites of Pd and 12 of 55 of Pt."], "caution": "Some of these results are doubtful; see the notes after them.", "structure": {"cell": {"a": 4.091, "b": 4.528, "c": 10.722}, "sites": [["Ca", "1a", 0, 0, 0], ["Ca", "1b", 0, 0.5, 0.4945], ["Ca", "1c", 0.5, 0, 0.7176], ["Ca", "1d", 0.5, 0.5, 0.2208], ["Pd", "1a", 0, 0, 0.2938], ["Ge", "1b", 0, 0.5, 0.7812], ["Ge", "1c", 0.5, 0, 0.4236], ["Ge", "1d", 0.5, 0.5, 0.9311]], "relaxed_in": "r²SCAN", "starting_structure": "a calculated one from the Alexandria database"}, "values": {"sites": {"Ca1": {"Vzz_1e21_V_per_m2": 0.72, "asymmetry": 0.38, "Vzz_axis": "along b", "isotope": "43Ca", "quadrupole_coupling_size_MHz": 0.714, "highest_NQR_line_MHz": 0.151}, "Ca2": {"Vzz_1e21_V_per_m2": -1.12, "asymmetry": 0.69, "Vzz_axis": "along b", "isotope": "43Ca", "quadrupole_coupling_size_MHz": 1.11, "highest_NQR_line_MHz": 0.225}, "Ca3": {"Vzz_1e21_V_per_m2": -0.71, "asymmetry": 0.06, "Vzz_axis": "along a", "isotope": "43Ca", "quadrupole_coupling_size_MHz": 0.702, "highest_NQR_line_MHz": 0.15}, "Ca4": {"Vzz_1e21_V_per_m2": -1.4, "asymmetry": 0.12, "Vzz_axis": "along b", "isotope": "43Ca", "quadrupole_coupling_size_MHz": 1.38, "highest_NQR_line_MHz": 0.295}, "Pd": {"Vzz_1e21_V_per_m2": -5.66, "asymmetry": 0.42, "isotope": "105Pd", "quadrupole_coupling_size_MHz": 90.3, "highest_NQR_line_MHz": 26.2}, "Ge1": {"Vzz_1e21_V_per_m2": -9.96, "asymmetry": 0.84, "isotope": "73Ge", "quadrupole_coupling_size_MHz": 47.2, "highest_NQR_line_MHz": 7.4}, "Ge2": {"Vzz_1e21_V_per_m2": -8.6, "asymmetry": 0.04, "isotope": "73Ge", "quadrupole_coupling_size_MHz": 40.7, "highest_NQR_line_MHz": 6.79}, "Ge3": {"Vzz_1e21_V_per_m2": -10.9, "asymmetry": 0.72, "isotope": "73Ge", "quadrupole_coupling_size_MHz": 51.7, "highest_NQR_line_MHz": 8.24}}}, "ground_state": {"method": "r²SCAN", "program": "our DFT code", "energy_above_hull_meV_per_atom": 66, "magnetic_order": "none"}, "notes_on_the_results": {"notes": ["At Pd, Ge1, Ge2 and Ge3, a coarser mesh of k-points may change the gradient by up to a quarter, or by 0.04 × 10²¹ V/m² where it is small.", "Where the asymmetry is near 1, Vzz's sign and axis say little."]}, "run_times": {"this_property": ["Our DFT code, r²SCAN single point with electric field gradients, 2 runs (8 atoms): 19 s (880 k-points) and 36 s (2,016 k-points) on 16 vCPUs (AMD EPYC)."]}}